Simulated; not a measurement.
{"formula": "NaMgAs", "space_group": "P4/nmm", "property": "vacancy", "of": {"defect": "Na vacancy", "charge": 0}, "method": {"name": "r²SCAN supercell, relaxed in a fixed cell", "program": "dft", "known_error": "In 25 pure metals the vacancy's energy was 0.3 eV from the measured one on average and up to 1.1 eV off, and five vacancies other than O's in compounds with a gap were 0.2 to 1.1 eV too low; no alloy or metallic compound was checked, and of magnetic compounds only two oxides, whose O vacancies were 0.3 and 0.9 eV too high."}, "notes": ["It is in a supercell of 60 atoms that repeats every 12.1 Å.", "In the compound the chemical potential of Na is at most its element's, and wherever it is lower, the vacancy costs less by as much.", "This functional tends to spread holes that may really be localised, with a distortion and a deep level, and no starting structure was made to localise a single one.", "Only the neutral defect was calculated, though in a crystal with a gap a charged one may cost less.", "The remaining notes are on the crystal's structure and ground state.", "The gap in r²SCAN is typically 20 to 30% too narrow, by our tests."], "caution": "Some of these results are doubtful; see the notes after them.", "structure": {"origin_choice": 2, "cell": {"a": 4.393, "c": 7.111}, "sites": [["Na", "2c", 0.25, 0.25, 0.3674], ["Mg", "2a", 0.75, 0.25, 0], ["As", "2c", 0.25, 0.25, 0.7843]], "relaxed_in": "r²SCAN", "starting_structure": "a measured one from the Crystallography Open Database"}, "values": {"formation_energy_with_its_atom_put_in_its_element_eV": 2.01, "the_same_with_no_atom_moved_eV": 2.27, "element_as": "bcc Na (space group Im-3m)", "change_of_net_moment_muB": null}, "ground_state": {"method": "r²SCAN", "program": "dft", "energy_above_hull_meV_per_atom": 0, "magnetic_order": "none"}, "notes_on_the_results": {"notes": ["Relaxing moves the nearest atoms: 5 As by 0.08 Å outwards on average; 4 Mg by 0.10 Å inwards.", "It has no moment in this cell, where both spins share an odd number of electrons equally, though a lone vacancy would have at least one unpaired. The crystal's gap in r²SCAN is 1.70 eV, and the vacancy leaves 1.0 holes in the valence band or near it. Electrons or holes crowd the band of so small a cell, and an estimate of that, 0.06 eV, has been taken off the energy.", "A learned potential (PET-OMat) gave DFT its first guess, and found no other low minimum by pushing the atoms around this vacancy. From the undistorted crystal, DFT reached the same energy."]}, "run_times": {"this_property": ["The learned potential PET-OMat, relaxations of a supercell with a vacancy (59 atoms, 1 defect position): 58 s on 16 vCPUs (AMD EPYC).", "r²SCAN relaxation in a fixed cell, 3 runs (4 k-points): from 16 s (59 atoms, 4 steps) to 22 s (59 atoms, 5 steps) on 16 vCPUs (AMD EPYC), summing to 56 s.", "r²SCAN single point, 5 runs (59 atoms): from 18 s (16 k-points) to 23 s (4 k-points, spin-polarised) on 16 vCPUs (AMD EPYC), summing to 1.8 min.", "r²SCAN single point, 3 runs: from 4 s (6 atoms, 40 k-points) to 30 s (59 atoms, 4 k-points) on 4 vCPUs (AMD EPYC), summing to 40 s.", "Together these used 62 vCPU-minutes.", "Its runs, timed or not, include those on the perfect crystal, but not any shared ones behind its element's energy."]}}